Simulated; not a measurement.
{"property": "binding energies and charge levels of a defect pair", "host": "bixbyite In₂O₃", "formula": "In2O3", "space_group": "Ia-3", "defect": "F on a site of O next to Mo on a site of In", "symbol": "F_O–Mo_In", "method": "The defects' values and the gaps are calculated by DFT, and not measured. The main ones are the hybrid HSE06's, with PBE0's and r²SCAN's beside them where those were obtained. The program is the DFT code, a plane-wave PAW code, at 420 eV, with one mean-value k-point in each supercell. In every functional the cell is held at r²SCAN's lattice, and the host's sites and the distances between them are r²SCAN's. At each charge r²SCAN relaxed many starts in the small cell (sites, bonds made or broken, spins and random moves), and the best of those in the main cell. HSE06 then relaxed the best few at the charges that might be stable, with further starts where a carrier might settle on one atom. PBE0, whose gap is wider, relaxed HSE06's lowest states again. Charged cells have Kumagai and Oba's correction (Phys. Rev. B 89, 195205), by our own code, with the static permittivity. Band edges are the perfect crystal's in the same functional, a hybrid's from a coarse mesh plus r²SCAN's change to a fine one, and they aren't shifted to the measured gap. As a check of the size, r²SCAN's lowest structures were relaxed again in the large cell. There is no spin–orbit coupling, dispersion term or vibrational energy. Each run's spin is collinear and fixed. Open shells with no net spin were tried only on dangling bonds in a covalent crystal, or where some moments had turned over by themselves. Holes on separate anions were mostly tried only with parallel spins, so their net spin is undecided.", "known_error": "Against 60 measured levels of pairs, most of them in Si and none a deep one in an oxide, this method's HSE06 missed by 0.09 eV on average and by at most 0.42, so close levels or spins may be in the wrong order, and 14 of the 60 came out metastable or at or beyond a band's edge. Against 18 measured binding energies HSE06 missed by 0.21 eV on average and by at most 0.74, nearly always binding too strongly. Other functionals' values weren't checked against measurements. Levels in wide-gap oxides and nitrides are probably less sure, since they move with the share of exact exchange. The large cell moved about 95% of r²SCAN's levels and bindings by 0.09 eV or less, though it tends to move a layered host's further. Searching 61 defects again, with three times the random moves, found a lower state in HSE06 for 5 of them, by 0.2 to 0.5 eV, and at 7 of 183 stable charges.", "definitions": "The two parts are nearest neighbours of their kinds of site, and an interstitial lies beside its partner or on an atom beside it. A binding energy is the separate parts' energy less the pair's, so it's positive where they attract. At a fixed charge the parts share it in the cheapest way that their counted states allow, which may leave a hole (h⁺) or an electron (e⁻) to the crystal. At a given Fermi level each has its own stable charge, and electrons come and go at that level. A neutral defect is the lowest of its neutral state and its charged ones with their carriers given to the crystal, at the band's edge or self-trapped. Each charge has the lowest sites, shape and spin that were found for it, so a level may join states on unlike sites. Levels are thermodynamic. Stable charges, structures and unlabelled values are HSE06's. A level at or just beyond an edge is of a localised state, and may lie inside the real gap, above all where HSE06's is too narrow. Another functional's values are for the same charges, from its own valence band, and may lie outside its own gap. They're left out where no such state was obtained in it, or its lowest isn't counted. A state isn't counted if a carrier has over 30% of its weight spread on the far half of the atoms, so shallow, hydrogen-like levels are missing, and such a donor or acceptor shows as charged across the gap. Nor is one in which the host breaks down at an extreme charge, by joining its anions with more holes than the parts bring or by further atoms leaving their sites, though most that have a milder charge's shape do count, as do most pairs with v_O at +2. Such states weren't searched in full. A state's energy is its cell's less the perfect cell's, with its electrons exchanged at the valence band's top and no reservoir for its atoms. Its nearest atoms are in Å from its middle. An atom's moment is the spin in its share of the cell, which can be a neighbour's dangling bond's. A small v is a vacancy.", "band_gap_eV": {"HSE06": 2.6, "PBE0": 3.3, "r2SCAN": 1.66}, "binding_energies": {"at_fixed_charge": [{"reaction": "F_O(+1) + Mo_In(+3) → F_O–Mo_In(+4)", "binding_eV": {"HSE06": -1.13, "PBE0": -1.13, "r2SCAN": -1.18, "r2SCAN_in_the_large_cell": -1.18}}, {"reaction": "F_O(+1) + Mo_In(+2) → F_O–Mo_In(+3)", "binding_eV": {"HSE06": -0.82, "PBE0": -0.82, "r2SCAN": -0.83, "r2SCAN_in_the_large_cell": -0.84}}, {"reaction": "F_O(+1) + Mo_In(+1) → F_O–Mo_In(+2)", "binding_eV": {"HSE06": -0.48, "PBE0": -0.48, "r2SCAN": -0.48, "r2SCAN_in_the_large_cell": -0.5}}], "by_fermi_level_in_HSE06": [{"fermi_level": "the host's own trapped hole's", "reaction": "F_O(+1) + Mo_In(+3) → F_O–Mo_In(+4)", "binding_eV": {"HSE06": -1.13}}, {"fermi_level": "mid-gap", "reaction": "F_O(+1) + Mo_In(+3) + e⁻ → F_O–Mo_In(+3)", "binding_eV": {"HSE06": -1.13}}, {"fermi_level": "the conduction band's bottom", "reaction": "F_O(+1) + Mo_In(+1) → F_O–Mo_In(+2)", "binding_eV": {"HSE06": -0.48}}], "between_neutral_defects_in_HSE06": {"binding_eV": {"HSE06": -0.48}, "with_their_carriers_in_the_crystal": ["F_O–Mo_In(+2)", "F_O(+1)", "Mo_In(+1)"]}, "further_apart_in_r2SCAN": {"charge": 4, "about": "Some pairings beyond nearest neighbours, on the nearest pair's kinds of site, each relaxed once at its spin, with no search. A negative energy means that it's bound more strongly.", "pairings": [{"sites_apart_Å": 3.83, "energy_above_the_nearest_pair_eV": {"r2SCAN": -0.17}}, {"sites_apart_Å": 4.03, "energy_above_the_nearest_pair_eV": {"r2SCAN": -0.26}}, {"sites_apart_Å": 4.28, "energy_above_the_nearest_pair_eV": {"r2SCAN": -0.31}}, {"sites_apart_Å": 4.3, "energy_above_the_nearest_pair_eV": {"r2SCAN": -0.33}}, {"sites_apart_Å": 4.31, "energy_above_the_nearest_pair_eV": {"r2SCAN": -0.24}}, {"sites_apart_Å": 4.34, "energy_above_the_nearest_pair_eV": {"r2SCAN": -0.16}}, {"sites_apart_Å": 4.78, "energy_above_the_nearest_pair_eV": {"r2SCAN": -0.29}}, {"sites_apart_Å": 4.98, "energy_above_the_nearest_pair_eV": {"r2SCAN": -0.36}}]}}, "stable_charges_in_HSE06": [4, 3, 2], "charge_transition_levels": [{"transition": "(+4/+3)", "above_valence_band_eV": {"HSE06": 1.3, "PBE0": 1.67, "r2SCAN": 0.71, "r2SCAN_in_the_large_cell": 0.74}, "below_conduction_band_in_HSE06_eV": 1.3}, {"transition": "(+3/+2)", "above_valence_band_eV": {"HSE06": 1.98, "PBE0": 2.35, "r2SCAN": 1.36, "r2SCAN_in_the_large_cell": 1.38}, "below_conduction_band_in_HSE06_eV": 0.62}], "parts_alone": {"F_O": {"stable_charges_in_HSE06": [1], "charge_transition_levels": []}, "Mo_In": {"stable_charges_in_HSE06": [3, 2, 1], "charge_transition_levels": [{"transition": "(+3/+2)", "above_valence_band_eV": {"HSE06": 1.62, "PBE0": 1.98, "r2SCAN": 1.06, "r2SCAN_in_the_large_cell": 1.08}, "below_conduction_band_in_HSE06_eV": 0.99}, {"transition": "(+2/+1)", "above_valence_band_eV": {"HSE06": 2.31, "PBE0": 2.69, "r2SCAN": 1.7, "r2SCAN_in_the_large_cell": 1.71}, "below_conduction_band_in_HSE06_eV": 0.29}]}}, "states": [{"method": "HSE06", "charge": 4, "stable_for_fermi_levels_eV": [0.0, 1.3], "net_spin_μB": 0, "structure": "One F lies on a 4-fold site of O, with 3 In at 2.21 to 2.37 Å, 1 Mo at 2.47 Å and 5 O at 2.55 to 2.82 Å. One Mo lies on a 6-fold site of In, with 5 O at 1.76 to 2.18 Å and 1 F at 2.47 Å. Those two atoms are 2.47 Å apart.", "energy_eV": {"HSE06": 393.871}, "of_which_Kumagai_Oba_correction_eV": 2.26, "nearest_atoms": ["F -0.72 -0.78 0.63", "Mo 0.72 0.78 -0.63", "O 2.00 1.61 -1.51", "O 0.03 -0.42 -1.78", "O 1.86 -0.17 0.40", "O -0.03 1.76 0.71", "O -0.56 2.12 -1.78", "In -1.72 -1.88 -1.00", "In -1.70 0.76 2.02", "In 1.00 -1.55 2.08", "O -0.26 -0.22 3.26", "O -2.58 -2.90 0.58"]}, {"method": "HSE06", "charge": 3, "stable_for_fermi_levels_eV": [1.3, 1.98], "net_spin_μB": 1, "structure": "One F lies on a 4-fold site of O, with 3 In at 2.21 to 2.42 Å, 1 Mo at 2.38 Å and 5 O at 2.57 to 2.84 Å. One Mo lies on a 6-fold site of In, with 5 O at 1.85 to 2.16 Å and 1 F at 2.38 Å. Those two atoms are 2.38 Å apart. Its largest moments, in μB, are 0.78 on Mo.", "energy_eV": {"HSE06": 395.171}, "of_which_Kumagai_Oba_correction_eV": 1.28, "nearest_atoms": ["F -0.70 -0.74 0.61", "Mo 0.70 0.74 -0.61", "O 0.08 -0.51 -1.83", "O 2.04 1.60 -1.59", "O 0.04 1.79 0.79", "O 1.95 -0.23 0.49", "O -0.56 2.08 -1.75", "In -1.65 -1.91 -1.00", "In -1.62 0.76 2.05", "In 1.07 -1.54 2.07", "O -0.21 -0.24 3.28", "O -2.52 -2.92 0.60"], "next_state_found": {"method": "HSE06", "higher_by_eV": {"HSE06": 0.03}, "net_spin_μB": 1, "structure": "One F lies on a 4-fold site of O, with 1 Mo at 2.23 Å, 3 In at 2.34 to 2.43 Å and 5 O at 2.47 to 2.84 Å. One Mo lies on a 6-fold site of In, with 5 O at 1.77 to 2.07 Å and 1 F at 2.23 Å. Those two atoms are 2.23 Å apart. Its largest moments, in μB, are 0.81 on Mo."}}, {"method": "HSE06", "charge": 2, "stable_for_fermi_levels_eV": [1.98, 2.6], "net_spin_μB": 2, "structure": "One F lies on a 4-fold site of O, with 3 In at 2.23 to 2.41 Å, 1 Mo at 2.32 Å and 5 O at 2.60 to 2.88 Å. One Mo lies on a 6-fold site of In, with 5 O at 1.92 to 2.14 Å and 1 F at 2.32 Å. Those two atoms are 2.32 Å apart. Its largest moments, in μB, are 1.58 on Mo.", "energy_eV": {"HSE06": 397.153}, "of_which_Kumagai_Oba_correction_eV": 0.581, "nearest_atoms": ["F -0.66 -0.73 0.61", "Mo 0.66 0.73 -0.61", "O 2.07 1.59 -1.59", "O -0.08 -0.56 -1.92", "O -0.07 1.85 0.86", "O 2.01 -0.28 0.53", "O -0.57 2.06 -1.74", "In -1.65 -1.91 -1.00", "In -1.61 0.77 2.06", "In 1.07 -1.55 2.07", "O -0.21 -0.27 3.31", "O -2.52 -2.93 0.61"], "next_state_found": {"method": "HSE06", "higher_by_eV": {"HSE06": 0.04}, "net_spin_μB": 2, "structure": "One F lies on a 4-fold site of O, with 1 Mo at 2.14 Å, 3 In at 2.37 to 2.42 Å and 5 O at 2.68 to 2.88 Å. One Mo lies on a 6-fold site of In, with 5 O at 1.93 to 2.18 Å and 1 F at 2.14 Å. Those two atoms are 2.14 Å apart. Its largest moments, in μB, are 1.59 on Mo."}}], "search": {"charges_tried": [0, 1, 2, 3, 4, 5], "r2SCAN_relaxations_in_the_small_cell": 322, "r2SCAN_relaxations_in_the_main_cell": 17, "HSE06_relaxations": 6}, "host_crystal": {"lattice": "relaxed in r²SCAN", "primitive_cell_Å": ["5.0785 5.0785 5.0785", "5.0785 -5.0785 -5.0785", "-5.0785 5.0785 -5.0785"], "atoms_Å": ["In 0.0000 0.0000 0.0000", "In 0.0000 5.0785 0.0000", "In 0.0000 0.0000 -5.0785", "In 5.0785 0.0000 0.0000", "In -2.1945 5.0785 -2.5393", "In 7.2731 0.0000 -2.5393", "In 2.1945 0.0000 -2.5393", "In 2.8840 5.0785 -2.5393", "In 2.5393 2.8840 0.0000", "In 2.5393 2.1945 -5.0785", "In 7.6178 2.1945 0.0000", "In -2.5393 2.8840 -5.0785", "In 0.0000 2.5393 -7.2731", "In 5.0785 2.5393 2.1945", "In 5.0785 2.5393 -2.8840", "In 0.0000 2.5393 -2.1945", "O 0.9685 1.4232 -3.7361", "O 4.1100 3.6553 -1.3424", "O -0.9685 3.6553 -3.7361", "O 6.0471 1.4232 -1.3424", "O 0.9685 8.7339 -1.3424", "O 4.1100 -3.6553 -3.7361", "O -0.9685 6.5017 -1.3424", "O 6.0471 -1.4232 -3.7361", "O 1.3424 6.0471 -3.6553", "O 3.7361 -0.9685 -1.4232", "O 1.3424 4.1100 -1.4232", "O 3.7361 0.9685 -3.6553", "O 3.7361 6.0471 3.6553", "O 1.3424 -0.9685 -8.7339", "O 3.7361 4.1100 1.4232", "O 1.3424 0.9685 -6.5017", "O 1.4232 6.4210 0.9685", "O 3.6553 -1.3424 -6.0471", "O 3.6553 6.4210 -0.9685", "O 1.4232 -1.3424 -4.1100", "O 3.6553 3.7361 -4.1100", "O 1.4232 1.3424 -0.9685", "O 1.4232 3.7361 -6.0471", "O 3.6553 1.3424 0.9685"], "static_permittivity_in_r2SCAN_xx_yy_zz": [10.5, 10.5, 10.5], "supercells": {"small": {"atoms": 80, "nearest_image_Å": 10.2}, "main": {"atoms": 160, "nearest_image_Å": 14.4, "matrix": [[-1, 1, 0], [-1, -1, -2], [-1, -2, -1]], "k_point": [-0.02, 0.52, -0.25]}, "large": {"atoms": 320, "nearest_image_Å": 17.6}}}, "notes_on_the_results": {"notes_with_values_in_HSE06_unless_they_name_another_method": ["In HSE06 the host traps a hole by itself, 0.11 eV from the band's edge, so a further one that a defect holds no more than 0.05 eV deeper isn't counted."]}, "run_times": ["search of many r²SCAN relaxations, four at a time, in the small cell, 11 runs (80 atoms): 469 to 2,269 s each on 16 vCPUs (AMD EPYC).", "r²SCAN relaxation, in the main cell, 26 runs: 64 to 250 s each on 8 vCPUs (AMD EPYC).", "HSE06 band edges, in the primitive cell (40 atoms): 15 s on 32 vCPUs (AMD EPYC).", "r²SCAN band edges, in the primitive cell, 2 runs (40 atoms): 7 to 12 s each on 32 vCPUs (AMD EPYC).", "HSE06 relaxation, in the main cell, 7 runs: 6 to 17 s each on one H100.", "r²SCAN relaxation, in the large cell: 54 s on 32 vCPUs (AMD EPYC).", "r²SCAN relaxation, in the large cell, 3 runs: 7 to 14 s each on one H100.", "PBE0 relaxation, in the main cell, 4 runs: 7 to 12 s each on one H100.", "PBE0 band edges, in the primitive cell (40 atoms): 12 s on 32 vCPUs (AMD EPYC)."]}